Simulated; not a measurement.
{"film": "amorphous InGaZnO₄", "defect": "one added H", "series": "Added H atoms in amorphous InGaZnO₄, from site to site", "method": "Plane-wave PAW DFT in our DFT code, at the one k-point (¼, ¼, ¼) and at the film's own fixed lattice. r²SCAN found the structures, with the middle of a smooth cutoff at 330 eV in the searches and then at 540 eV. HSE06, DD-PBE0 and HISS are single points at those structures, at 510 eV. DD-PBE0 has 1/ε∞ = 0.276 of exact exchange, by the film's calculated ε∞, and HISS is a double range-separated hybrid. An even number of electrons was relaxed without spin, and then tested for a lower magnetic state in r²SCAN, but in the hybrids only at saddles with a narrow gap. \"HSE06, relaxed\" is no single point, but has each structure converged again in HSE06. At each charge DFT relaxed starting structures about the site, and for a full shell that stayed there a learned potential proposed more. The lowest form at the site was taken, which needn't be the lowest in the cell. Where hops were searched, it then settled, step by step, into any lower minimum that it reaches with its electrons kept, either over less than 0.2 eV or, if that minimum is no hop away, by a way no higher than its lowest hop. Values are for the settled form unless they say otherwise. H was searched throughout one sphere, of radius 3.5 Å about an O, so its forms lie at different places. At +1 it's a hydroxyl. At −1 it was searched as H⁻ on metal, and separately as a hydroxyl beside two electrons that metals trap within 4.2 Å of the H, and a level takes the lower of those in each method unless it says otherwise. That second search mostly began by drawing two metals together as the O between them made way. It had no learned potential, hops or settling, so how fast its form arises is unknown, and charge 0 wasn't started from it. A formation energy has the Fermi level at the conduction edge, counts O from ½O₂ and H from ½H₂ at rest, and has Kumagai and Oba's correction for a charge's images. A level (q/q′) is the Fermi level at which those charges tie. Levels are counted from the same method's conduction edge in the perfect cell, with its atoms at rest, so a negative one is in the gap and a positive one in the band. That edge is at Γ, from a 2×2×2 mesh. Electrons that spread over more than a quarter of the atoms are the band's, and give no value. Atoms' shares and charges, lengths and harmonic wavenumbers are r²SCAN's. A free energy adds the ideal gas and three modes for each atom that comes or goes, and no other change in the film's vibrations or edges. To see whether the glass itself had relaxed, each full shell's form was undone, with any missing O put back in the best of up to 25 holes. A form one hop away wasn't, and may include such a gain. It's the end of one of the lowest few hops, and others may end lower. In, Ga and Zn count as bonded to O within 2.65, 2.35 and 2.5 Å, and to H within 2.45, 2.2 and 2.25. A bond to O is broken or made if it passes that by 0.15 Å on both sides. Coordinates are in Å from the O, the vacant site, the H or the middle of two H.", "film's_making": "The film is modelled by 8 cubic, periodic and stoichiometric cells of 168 atoms, with no surface and no hydrogen of their own. A learned potential cooled each from a melt, at 10 K/ps from 1,900 to 700 K, at no pressure. r²SCAN relaxed the cells to zero pressure, though a cube keeps a shear stress of about 1 GPa, and aged them: it put a vacancy (neutral, and +2) or a proton at each O, or a hydride beside each metal atom, relaxed, undid that and relaxed again, and kept any form that was over 0.04 eV lower with no O–O or metal–metal bond. A wider search can still find lower ones. A sputtered or ALD film isn't made so, and its structure may differ.", "known_errors": "At 34 sites r²SCAN's search was repeated with twice the effort and another seed. Of their 60 forms, 49 kept their energy within 0.05 eV. Seven came out lower, by up to 0.4 eV (about 30% of r²SCAN's gap), and four higher, by up to 0.75. Forms in five compositions were relaxed again in cells eight times as large, in r²SCAN at the lower cutoff and with no new search. Some bare vacancies then gave their electrons to the band, and fell by 0.4 to 1.5 eV (30% of r²SCAN's gap or more), so the small cell can hold forms that a film wouldn't. They were all three neutral ones whose filled level lay within 0.3 eV of the conduction edge, three of 13 from there to 0.7, and seven of nine at +1 within 0.6, but none of 13 deeper forms. With electrons kept at the defect, 39 levels moved by 0.05 eV (root mean square; 4% of that gap), and 81 formation energies by 0.06, but 20 others, in which more than five atoms move over 0.5 Å, by 0.18 (15%). At the same structures, 16 r²SCAN levels differed in VASP by 0.04 eV, and 40 formation energies by 0.07 (root mean squares; 3 and 5% of the gap). From each method's conduction edge, 29 levels lay on average 0.57 eV higher in r²SCAN than in the RPA with G₀W₀'s edge, and 0.40 higher in HSE06 (19 and 14% of G₀W₀'s gap). DD-PBE0's and HISS's differed from the RPA's by 2 and 5% of it (root mean squares), though their gaps are 17% wider. Those tests were made before the hydroxyl was searched at −1. With about twice the starts its energy stayed within 0.05 eV at 17 of 24 sites, fell at six, by up to 0.3 eV (about 25% of r²SCAN's gap), and rose at one, by 0.4. A site then also starts from the whole cell's other minima, which lowered about one in eight, by a median of 0.3 eV and up to 1.2. Others may be missed by as much. In cells eight times as large, 20 forms with two electrons trapped beside one H were relaxed again too. Five of the nine whose filled level lay over r²SCAN's conduction edge or within 0.3 eV of it gave them to the band, but none of 11 deeper ones. With their electrons kept, their levels moved by 0.05 eV (root mean square; 3% of r²SCAN's gap). With the hydroxyl, 13 r²SCAN levels differed in VASP by 0.02 eV (2% of the gap), and 11 lay on average 0.57 eV over the RPA's, HSE06's 0.36 over, DD-PBE0's 0.04 under and HISS's 0.06 over (19, 12, 1 and 2% of G₀W₀'s gap). The correction for images puts its whole charge at the H, which by a model of two point charges lowers its level by about 0.02 eV.", "lab_check": "We found no measured thermodynamic level or formation energy of this defect in an amorphous film, so those and their trends with composition are unchecked. r²SCAN and HSE06 make H a shallow donor in crystalline ZnO, In₂O₃ and β-Ga₂O₃, as H or muonium is observed to be, while DD-PBE0 and HISS put its (+1/−1) level 0.3 eV under β-Ga₂O₃'s conduction edge. In dense amorphous InGaZnO₄ each method makes the lowest H⁺ stabler than the lowest H⁻ up to the conduction edge, in all eight cells, and in HSE06 no neutral atom was stable at any of 58 sites, as measured carriers and muons imply. A hydroxyl beside two trapped electrons, which was searched after that check, is stabler than the cell's lowest H⁺ at the edge in one of them in DD-PBE0 and HISS, and in none in r²SCAN or HSE06. With no bar set, H⁻'s filled level there (at the 50 or so sites where it stood out from the valence band) was on average 27% shallower in HSE06 than a measured state that grows with H but may be OH's, and 3 to 6% deeper in HISS and DD-PBE0. Five of hydrogen's harmonic wavenumbers in crystalline ZnO and In₂O₃ were 5.3% from measured ones in r²SCAN (root mean square, with the stretches' anharmonicity taken out), which just misses our bar of 5%. HSE06's gap of amorphous InGaZnO₄ is 21% under measured ones, and DD-PBE0's and HISS's are 8 to 9% over.", "cell": {"atoms": "In24 Ga24 Zn24 O96", "side_Å": 12.92, "film's_density_g/cm³": 5.84}, "site": "cell 3, site 99, an O that was chosen at random, apart from its cell's others", "cell's_gap_eV": {"r²SCAN": 1.26, "HSE06": 2.38, "DD-PBE0": 3.33, "HISS": 3.27, "HSE06, relaxed": 2.4}, "calculated_static_permittivity_in_the_correction": 13.1, "charges": [{"charge": "+1", "starting_structures": "56, of which 13 went to another place or bonding", "hydrogen_is": "a hydroxyl", "hydrogen": [{"nearest_O_Å": 0.977, "next_O_Å": 1.94, "between_those_O_Å": 2.88, "nearest_O's_metals": "Zn at 2.03 Å (4 O), In at 2.19 Å (5 O), Zn at 2.42 Å (5 O)", "Bader_charge_e": 0.57}], "from_the_chosen_site_Å": 1.18, "film's_change": {"furthest_move": "O by 0.29 Å"}, "atoms_within_3.5_Å_xyz": "H 0.00 0.00 0.00; O -0.75 0.61 0.17; O 0.97 -1.57 -0.62; Ga -0.34 -2.25 0.53; Zn -2.05 0.18 -1.33; Zn 1.23 -0.28 -2.15; O -0.13 -1.36 2.12; In 0.36 2.45 0.64; Zn -0.82 0.41 2.58; O -1.04 -0.77 -2.62; O 0.97 1.47 2.36; O 2.03 2.22 -0.58; O 0.48 1.36 -2.92; In 1.75 -0.82 2.74; O -2.09 -2.65 0.09; O 3.21 -0.16 -1.33", "H's_wavenumbers_cm⁻¹": [3473, 1058, 822], "formation_energy_eV": {"r²SCAN": -0.73, "HSE06": -0.58, "DD-PBE0": -0.2, "HISS": -0.32, "HSE06, relaxed": -0.53}, "of_which_the_images'_correction_in_r²SCAN_eV": 0.11}, {"charge": "0", "searched_without": "any start from the hydroxyl beside trapped electrons, which with one electron may be a form too, and the lowest", "starting_structures": "2, of which 1 gave electrons to the conduction band", "hydrogen_is": "H on metal", "hydrogen": [{"nearest_O_Å": 2.31, "its_metals": "Zn at 1.67 Å (4 O), In at 1.91 Å (5 O)", "Bader_charge_e": -0.24}], "from_the_chosen_site_Å": 2.71, "film's_change": {"furthest_move": "O by 0.29 Å"}, "formation_energy_eV": {"r²SCAN": 1.96, "HSE06": 2.4, "DD-PBE0": 2.45, "HISS": 2.63}}, {"charge": "−1", "searched_as": "H⁻ on metal", "starting_structures": "45, of which 4 went to another place or bonding and 10 gave electrons to the conduction band", "hydrogen_is": "H on metal", "hydrogen": [{"nearest_O_Å": 2.347, "its_metals": "Zn at 1.72 Å (4 O), In at 1.79 Å (5 O)", "Bader_charge_e": -0.43}], "from_the_chosen_site_Å": 2.73, "film's_change": {"furthest_move": "O by 0.41 Å", "bonds_made": "1 Ga–O"}, "atoms_within_3.5_Å_xyz": "H 0.00 0.00 0.00; Zn -0.60 -0.22 -1.59; In 0.69 -0.66 1.51; O 0.60 1.43 -1.76; O -2.25 -0.87 -0.56; O -1.22 0.23 2.23; O 2.56 -0.68 0.43; O 0.95 -1.57 -1.96; O 1.59 1.57 1.57; Zn 1.01 2.57 -0.13; In 2.30 0.03 -1.56; Ga -2.67 -0.27 1.13; O -0.48 -2.67 1.41; Zn -1.65 -2.72 -0.15; O -0.87 3.32 0.11", "H's_wavenumbers_cm⁻¹": [1815, 812, 695], "highest_filled_Kohn–Sham_level_with_over_8%_on_H,_where_near_or_over_the_valence_edge_eV": {"r²SCAN": -0.86, "HSE06": -1.79, "DD-PBE0": -2.7, "HISS": -2.55, "HSE06, relaxed": -1.85}, "formation_energy_eV": {"r²SCAN": 1.04, "HSE06": 0.9, "DD-PBE0": 0.49, "HISS": 0.55, "HSE06, relaxed": 0.89}, "of_which_the_images'_correction_in_r²SCAN_eV": 0.11, "to_add_for_a_free_energy_eV": {"for its H, against 0.05 bar of H₂": {"100 °C": 0.32, "250 °C": 0.44}}}, {"charge": "−1", "searched_as": "a hydroxyl beside two trapped electrons", "starting_structures": "95, of which 49 gave electrons to the conduction band and 21 went to another place or bonding. The structure given was relaxed from a minimum of another search in this cell", "hydrogen_is": "a hydroxyl", "hydrogen": [{"nearest_O_Å": 0.973, "next_O_Å": 2.04, "between_those_O_Å": 2.52, "nearest_O's_metals": "Ga at 1.94 Å (4 O), Ga at 2.24 Å (5 O), In at 2.31 Å (5 O)", "Bader_charge_e": 0.58}], "trapped_electrons": {"of_the_highest_filled_level": "In with 3 O has 22% (and gains 0.78 e), In with 5 O has 11% (and gains 0.37 e)", "closest_of_those_metals": "In–In at 2.92 Å, against 3.90 in the perfect film"}, "from_the_chosen_site_Å": 3.26, "film's_change": {"furthest_move": "O by 2.45 Å", "move_over_0.5_Å": "3 O, 1 Zn, 1 Ga and 1 In", "bonds_broken": "4 In–O, 1 Ga–O and 1 Zn–O", "bonds_made": "1 In–O, 2 Ga–O and 2 Zn–O"}, "atoms_within_3.5_Å_xyz": "H 0.00 0.00 0.00; O 0.28 -0.29 0.88; O -1.64 1.18 0.19; O 0.78 1.28 -1.57; Zn -0.11 2.35 -0.25; Ga 1.81 0.83 1.29; Ga -1.79 0.00 1.68; Ga 0.92 -0.46 -2.24; O 1.44 -1.86 -1.20; In 0.65 -2.57 0.73; O -1.14 -2.80 -0.72; O 1.22 2.60 1.22; O -0.73 -0.73 -2.97; O 3.26 0.43 0.28; Ga -2.82 1.51 -1.19; O -1.07 -0.92 3.14", "H's_wavenumbers_cm⁻¹": [3592, 1013, 726], "trapped_electrons'_Kohn–Sham_level_eV": {"r²SCAN": -0.98, "HSE06": -1.7, "DD-PBE0": -2.56, "HISS": -2.3, "HSE06, relaxed": -1.74}, "formation_energy_eV": {"r²SCAN": 0.95, "HSE06": 0.76, "DD-PBE0": 0.38, "HISS": 0.63, "HSE06, relaxed": 0.75}, "of_which_the_images'_correction_in_r²SCAN_eV": 0.1, "relaxed_at_+1,_in_r²SCAN_at_the_lower_cutoff": {"over_the_form_given_at_+1_eV": 2.06, "film's_furthest_atom_from_its_first_place_Å": 2.13}}], "level_(+1/−1)_from_the_conduction_edge_eV": {"r²SCAN": 0.84, "HSE06": 0.67, "DD-PBE0": 0.29, "HISS": 0.44, "HSE06, relaxed": 0.64}, "that_level_with_each_form_at_−1_eV": {"searched as H⁻ on metal": {"r²SCAN": 0.89, "HSE06": 0.74, "DD-PBE0": 0.34, "HISS": 0.44, "HSE06, relaxed": 0.71}, "searched as a hydroxyl beside two trapped electrons": {"r²SCAN": 0.84, "HSE06": 0.67, "DD-PBE0": 0.29, "HISS": 0.47, "HSE06, relaxed": 0.64}}, "stable_charge_at_the_conduction_edge,_before_any_hop": {"r²SCAN": "+1", "HSE06": "+1", "DD-PBE0": "+1", "HISS": "+1", "HSE06, relaxed": "+1"}, "those_methods_agree_on_it": true, "notes": ["At charge 0, in relaxed HSE06, the electrons lie in the conduction band, so there is no value.", "At charge 0, the program warns of gap_may_close in relaxed HSE06.", "At charge 0, relaxing in HSE06 led to another structure, with a move of 1.6 Å, so that has no value.", "In the second form at −1, the film doesn't go back once the defect is undone, but in r²SCAN stays 1.43 eV over where it began."], "note_on_the_runs": "A run of rough relaxations has up to four, with the time of all and the steps of the longest.", "run_times": ["rough r²SCAN relaxations of a search, in our DFT code, 47 runs (168 to 169 atoms): 67 to 2,298 s each on 4 vCPUs (AMD EPYC, AMD EPYC 9755, Intel Xeon).", "relaxations with a learned potential, and not DFT, 2 runs (169 atoms): 5 to 6 s each on one shared H100.", "rough r²SCAN relaxations of a search, in our DFT code, 12 runs (168 to 169 atoms): 51 to 243 s each on 8 vCPUs (AMD EPYC).", "r²SCAN relaxation and single point, in our DFT code, 6 runs (168 to 169 atoms): 182 to 358 s each on 8 vCPUs (AMD EPYC, AMD EPYC 9755).", "single points in HSE06, DD-PBE0, HISS, with the search for lower states, in our DFT code, 4 runs (168 to 169 atoms): 38 to 142 s each on one H200.", "HSE06 relaxation and single point, in our DFT code, 4 runs (168 to 169 atoms): 24 to 82 s each on one H200.", "r²SCAN force constants by finite differences, in our DFT code, 3 runs (169 atoms): 274 to 606 s each on 8 vCPUs (AMD EPYC, AMD EPYC 9755).", "the molecule H₂ in each method, in our DFT code (2 atoms): 114 s on 8 vCPUs (AMD EPYC).", "single points in HSE06, DD-PBE0, HISS, with the search for lower states, in our DFT code (169 atoms): 66 s on one H100.", "HSE06 relaxation and single point, in our DFT code (169 atoms): 24 s on one H100.", "single points in r²SCAN, HSE06, DD-PBE0, HISS, with the search for lower states, in our DFT code (168 atoms): 125 s on one H200.", "single points in HSE06, with the search for lower states, in our DFT code (168 atoms): 37 s on one H200."]}